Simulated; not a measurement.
{"material": "amorphous Zn₄₁In₃₈Sn₂₁ oxide", "nominal_atomic_percent": {"In": 15.83, "O": 58.33, "Sn": 8.75, "Zn": 17.08}, "how_its_cells_were_made": "The learned potential PET-MAD-S 1.6 cooled 6 melts of about 101 atoms (starting temperature 3400 to 3800 K) at 75 to 83 K/ps, with its pressure corrected to DFT's, to 45% of their starting temperature, and then to 300 K in a few ps. VASP, in r²SCAN+rVV10 without spin, then relaxed each glass's atoms and volume at 0 K. Springs kept the hot anions from pairing. So fast a quench leaves more disorder than a real glass has, and the composition may really crystallise or unmix.", "cell": "Number 6 of 6. One cell's values scatter about the glass's.", "atoms_in_the_cell": {"In": 16, "O": 59, "Sn": 9, "Zn": 17}, "structure": {"method": "A learned potential's quench, last relaxed in r²SCAN+rVV10 by our DFT code.", "cubic_cell_side_angstrom": 10.85, "positions_angstrom": {"In": [[3.67, 4.59, 5.3], [9.01, 2.76, 1.04], [3.45, 10.23, 0.19], [0.72, 0.07, 1.79], [4.72, 5.39, 1.87], [7.66, 5.66, 0.48], [9.5, 8.37, 8.84], [7.09, 9.48, 5.77], [8.4, 10.78, 10.68], [3.77, 3.71, 8.37], [9.37, 0.69, 6.95], [6.63, 3.12, 3.33], [3.19, 2.46, 2.55], [5.56, 2.59, 0.15], [10.38, 7.89, 1.31], [1.69, 4.62, 0.5]], "O": [[8.65, 2.26, 3.27], [10.25, 3.72, 7.9], [7.43, 1.72, 0.22], [5.25, 3.96, 6.62], [2.16, 5.02, 6.73], [3.53, 9.62, 6.9], [1.37, 9.92, 5.37], [5.46, 7.13, 2.89], [2.86, 6.3, 1.7], [10.4, 9.7, 7.57], [5.79, 6.73, 0.37], [0.63, 1.45, 3.41], [6.02, 1.54, 4.63], [10.71, 6.85, 3.18], [6.53, 4.2, 1.48], [9.26, 0.91, 9.01], [7.04, 9.23, 10.75], [1.87, 8.0, 8.1], [6.29, 0.07, 7.33], [5.44, 4.09, 9.5], [4.66, 6.49, 5.62], [0.57, 1.25, 6.68], [1.52, 4.04, 2.74], [1.8, 9.15, 1.18], [3.63, 3.68, 0.85], [5.28, 9.5, 4.75], [4.57, 0.98, 10.08], [9.95, 9.21, 10.64], [8.71, 10.63, 5.22], [2.34, 1.08, 0.93], [4.51, 9.17, 9.48], [1.92, 2.93, 8.56], [10.38, 9.51, 2.93], [5.3, 1.74, 2.13], [10.46, 3.9, 5.27], [10.56, 6.55, 8.37], [5.32, 6.87, 8.32], [0.36, 2.93, 0.1], [4.54, 4.04, 3.53], [9.66, 0.72, 1.33], [0.39, 6.3, 0.24], [4.6, 9.46, 1.82], [7.78, 7.68, 4.74], [7.97, 2.42, 6.69], [7.78, 8.48, 7.56], [9.6, 4.48, 2.17], [8.26, 7.22, 1.78], [8.64, 4.12, 10.22], [4.24, 1.77, 7.4], [7.49, 4.87, 4.29], [2.31, 0.01, 9.02], [2.41, 2.84, 5.3], [3.3, 0.62, 3.59], [8.03, 5.46, 7.01], [8.18, 6.75, 9.6], [7.07, 10.12, 2.69], [10.6, 7.37, 5.84], [2.8, 5.49, 9.62], [2.32, 7.67, 4.11]], "Sn": [[1.02, 3.25, 6.73], [1.48, 9.99, 7.4], [9.15, 5.21, 8.67], [10.59, 3.21, 3.42], [0.41, 8.48, 4.38], [5.23, 0.07, 3.31], [4.47, 10.85, 8.32], [6.05, 1.98, 6.56], [6.47, 8.41, 1.67]], "Zn": [[6.06, 5.68, 7.06], [1.07, 6.55, 6.92], [8.55, 3.99, 5.75], [1.87, 1.72, 10.03], [1.4, 6.9, 9.62], [8.84, 6.06, 3.35], [1.59, 5.95, 3.13], [1.86, 0.94, 4.89], [8.76, 7.18, 6.29], [8.79, 0.2, 3.28], [6.53, 8.12, 9.22], [6.28, 6.51, 4.49], [3.14, 8.15, 2.27], [3.79, 7.94, 8.08], [3.85, 8.32, 5.23], [4.67, 5.9, 9.91], [10.18, 2.49, 9.38]]}}, "density": {"method": "The volume that VASP's r²SCAN+rVV10 gave after the learned potential's quench.", "known_error": "It was 4% from the measured density (root mean square) in 45 oxide glasses and dense films.", "g_per_cm3": 6.45}, "thermal_conductivity": {"method": "Calculated by the harmonic theory of Allen and Feldman, in r²SCAN+rVV10 without spin, by our plane-wave PAW DFT code. That relaxed the cell's atoms again at its volume, to 0.003 eV/Å, and found its force constants by perturbation theory, at 500 eV and Γ. They were interpolated to 4×4×4 wavevectors, with the long-ranged forces of the Born charges. A mode's diffusivity sums its couplings to the others by the heat flux, and we gave that sum's delta function a Gaussian's standard deviation of 0.94 meV, which is four spacings of the lower half of the modes. The modes have Bose–Einstein statistics, and the structure is frozen at every temperature. Anharmonicity, the long free paths of sound waves, any electrons' heat and a film's interfaces are left out.", "known_error": "It usually reads low, and it failed its check on films. For about 55 bulk oxide glasses at room temperature, it gave a median 0.8 of the measured value, and 0.65 to 1.1 for eight in ten. About a quarter of those were measured as diffusivities, which we multiplied by our own heat capacities. For 19 oxide and nitride films the median was 0.8 too, but that range was 0.5 to 1.6, and it predicted the changes between one laboratory's films no better than assuming none. In–Zn and In–Ga–Zn oxides read 0.45 to 0.75, and no oxide of Hf or Zr could be checked. Other temperatures are nearly unchecked, and the cold values can be much lower still, as Si₃N₄'s was at 100 K.", "at_300_k_w_per_m_k": 0.779, "along_x_y_and_z_at_300_k_w_per_m_k": [0.752, 0.807, 0.777], "by_temperature_w_per_m_k": {"100 K": 0.452, "150 K": 0.585, "200 K": 0.675, "250 K": 0.736, "300 K": 0.779, "400 K": 0.83, "500 K": 0.857, "600 K": 0.873}}, "dielectric_response": {"method": "Perturbation theory in r²SCAN+rVV10 by our DFT code, on a shifted 2×2×2 mesh, with the ions' part from the harmonic modes at Γ. One soft mode can dominate that part in a cell.", "known_error": "These weren't themselves checked against measurements. In 356 oxide cells both constants were a median 2% above those of a method in VASP, whose static constant erred by about 25% against measured oxides. That one was 1.6 to 1.8 times too high for five of nine films with much La or Zr, and only 0.4 to 0.6 of the four highest measured constants, those of Nb₂O₅, SrTa₂O₆, LaLuO₃ and a bismuth borate.", "electronic_dielectric_constant": 4.49, "static_dielectric_constant": 16.4, "mean_born_charges_e": {"In": 3.27, "O": -2.11, "Sn": 3.94, "Zn": 2.16}}, "run_times": ["r²SCAN+rVV10 relaxation, perturbation theory with a field and Allen–Feldman sums in our DFT code (101 atoms): 636 s on 16 vCPUs (AMD EPYC)."]}